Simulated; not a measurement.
{"formula": "C3H10NO3P", "space_group": "P2_1", "property": "spin–orbit splittings at the band edges", "method": {"name": "r²SCAN with spin–orbit coupling", "program": "dft", "known_error": "In our tests on 11 semiconductors with no atom heavier than tellurium, r²SCAN's split-off energies were typically 5% under the measured ones (in Carrier and Wei, arXiv:cond-mat/0403409), while its gaps are usually too narrow, and its spin splittings have had only one test against measurement (Sakano et al., arXiv:1205.3005)."}, "notes": ["The bands, and so the gap, were made self-consistent with spin–orbit coupling, with no atom moved.", "Coordinates of k are in the reciprocal axes of the conventional cell.", "The remaining notes are on the crystal's structure and ground state.", "In a crystal of molecules, the gap in r²SCAN+rVV10 was typically 35 to 45% narrower than by G₀W₀ in our tests."], "values": {"r²SCAN_gap_without_the_coupling_eV": 6.36, "r²SCAN_gap_with_the_coupling_eV": 6.36, "valence_top_at": "zone-boundary point k = (0.5, 0, −0.5)", "conduction_bottom_at": "Γ", "valence_spin_splitting_meV": 0, "valence_spin_splitting_coefficient_α_eV_Å": "under 0.05", "conduction_spin_splitting_meV": 0, "conduction_spin_splitting_coefficient_α_eV_Å": "under 0.05"}, "structure": {"cell": {"a": 9.326, "b": 6.21, "c": 10.539, "beta": 105.37}, "sites": [["C", "2a", 0.1023, 0, 0.0606], ["C", "2a", 0.1969, 0.8269, 0.737], ["C", "2a", 0.204, 0.1507, 0.1586], ["C", "2a", 0.2262, 0.0788, 0.3011], ["C", "2a", 0.3346, 0.8371, 0.8527], ["C", "2a", 0.3653, 0.6301, 0.9331], ["H", "2a", -0.0045, 0.981, 0.0838], ["H", "2a", 0.0405, 0.6876, 0.2707], ["H", "2a", 0.0814, 0.065, 0.9613], ["H", "2a", 0.1012, 0.7764, 0.7718], ["H", "2a", 0.1106, 0.6354, 0.5687], ["H", "2a", 0.1183, 0.0571, 0.3221], ["H", "2a", 0.1507, 0.8397, 0.0625], ["H", "2a", 0.1562, 0.3128, 0.1488], ["H", "2a", 0.2486, 0.5168, 0.6783], ["H", "2a", 0.2644, 0.4012, 0.3589], ["H", "2a", 0.2674, 0.5785, 0.9636], ["H", "2a", 0.287, 0.2266, 0.4867], ["H", "2a", 0.288, 0.718, 0.5858], ["H", "2a", 0.3124, 0.1639, 0.1372], ["H", "2a", 0.3189, 0.9702, 0.9156], ["H", "2a", 0.3986, 0.4981, 0.8785], ["H", "2a", 0.4186, 0.2513, 0.4117], ["H", "2a", 0.4304, 0.8809, 0.8163], ["H", "2a", 0.4546, 0.656, 1.0222], ["H", "2a", 0.458, 0.2638, 0.7018], ["P", "2a", 0.1465, 0.0867, 0.653], ["P", "2a", 0.3229, 0.8218, 0.3443], ["O", "2a", 0.0453, 0.0348, 0.5208], ["O", "2a", 0.0699, 0.2163, 0.746], ["O", "2a", 0.2089, 0.6464, 0.2939], ["O", "2a", 0.2867, 0.211, 0.653], ["O", "2a", 0.3962, 0.816, 0.4903], ["O", "2a", 0.441, 0.8279, 0.2614], ["N", "2a", 0.2135, 0.6646, 0.6377], ["N", "2a", 0.304, 0.2489, 0.3939]], "relaxed_in": "r²SCAN+rVV10", "starting_structure": "a measured one from the Crystallography Open Database"}, "ground_state": {"method": "r²SCAN+rVV10", "program": "dft", "energy_above_hull_meV_per_atom": 69, "magnetic_order": "none"}, "notes_on_the_results": {"notes": ["Without the coupling, neither edge is a threefold level that lies clear of the other bands, so no split-off energy is given.", "Spins at the valence edge: the band's two branches lie within 1 meV of each other. Near the zone-boundary point k = (0.5, 0, −0.5) they have no splitting that is linear in k, or one with a coefficient under 0.05 eV Å. The fit gives about 0.008, which is too small to be resolved here.", "Spins at the conduction edge: the band's two branches lie within 1 meV of each other. Near Γ they have no splitting that is linear in k, or one with a coefficient under 0.05 eV Å."]}, "run_times": {"this_property": ["r²SCAN single point, 2 runs (72 atoms): 65 s (18 k-points) and 2.5 min (72 k-points) on 4 vCPUs.", "r²SCAN single point with band energies (72 atoms, 18 k-points, bands at 56 k-points): 29 s on 16 vCPUs (AMD EPYC).", "r²SCAN single point with band energies (72 atoms, 18 k-points, bands at 21 k-points): 86 s on 4 vCPUs (Intel Xeon 6975P-C).", "r²SCAN+SOC single point with band energies (72 atoms, 18 k-points, with a search for the band edges over many further k-points): 2.3 min on 16 vCPUs (AMD EPYC).", "Together these used 65 vCPU-minutes."]}}